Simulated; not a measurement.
{"material": "amorphous Ni₅₅Co₃₄Ta₁₁", "nominal_atomic_percent": {"Co": 34.0, "Ni": 55.0, "Ta": 11.0}, "how_its_cells_were_made": "The learned potential PET-OMat-S 1.0 cooled 4 melts of about 99 atoms (starting temperature 1800 to 2100 K) at 16 to 45 K/ps, with its pressure corrected to DFT's, to 45% of their starting temperature, and then to 300 K in a few ps. VASP, in r²SCAN at one k-point, with collinear spin from a ferromagnetic start, then relaxed each glass's atoms and volume at 0 K. So fast a quench leaves more disorder than a real glass has, and the composition may really crystallise or unmix.", "cell": "Number 1 of 3. One cell's values scatter about the glass's.", "atoms_in_the_cell": {"Co": 33, "Ni": 54, "Ta": 11}, "structure": {"method": "A learned potential's quench, relaxed in r²SCAN by VASP.", "cubic_cell_side_angstrom": 10.426, "positions_angstrom": {"Co": [[2.51, 5.62, 3.11], [8.09, 10.2, 2.73], [5.21, 6.84, 0.4], [3.81, 3.87, 8.33], [7.77, 7.92, 5.68], [2.33, 2.17, 9.85], [2.88, 7.97, 3.21], [8.8, 3.74, 1.79], [9.01, 5.75, 6.28], [9.13, 5.86, 2.94], [4.19, 1.65, 8.23], [3.27, 6.16, 9.05], [1.81, 0.32, 8.65], [7.52, 10.38, 5.15], [3.52, 1.33, 4.78], [0.58, 3.98, 2.84], [5.21, 2.79, 4.0], [10.28, 9.95, 1.9], [1.51, 8.31, 1.38], [8.67, 8.18, 3.58], [4.52, 3.23, 6.19], [7.1, 5.88, 1.57], [9.66, 0.06, 8.43], [4.18, 0.46, 10.2], [10.35, 1.14, 0.09], [1.06, 8.67, 7.63], [7.66, 1.09, 7.53], [5.83, 9.09, 6.22], [4.57, 5.04, 4.3], [8.13, 1.59, 1.11], [6.88, 4.05, 0.19], [3.11, 10.39, 6.71], [0.36, 3.89, 6.3]], "Ni": [[7.36, 7.24, 9.86], [5.36, 0.92, 6.27], [3.09, 6.69, 1.06], [5.23, 7.1, 5.35], [3.41, 8.05, 6.98], [7.09, 6.41, 4.02], [9.2, 9.58, 6.49], [9.79, 1.7, 2.95], [0.52, 7.71, 3.38], [1.68, 4.29, 8.76], [10.18, 10.04, 4.33], [2.54, 4.32, 5.47], [0.72, 5.9, 1.53], [7.54, 1.92, 3.47], [1.42, 2.08, 1.79], [2.89, 6.71, 5.12], [9.28, 1.55, 5.64], [0.19, 3.6, 0.16], [6.29, 8.69, 3.85], [7.72, 5.0, 8.56], [4.09, 9.13, 1.57], [6.9, 6.82, 7.43], [5.11, 7.55, 8.49], [3.0, 3.36, 3.25], [5.71, 9.05, 10.15], [6.94, 2.48, 5.63], [4.19, 5.66, 6.9], [4.8, 4.69, 1.83], [5.48, 5.24, 9.09], [5.6, 0.5, 3.75], [9.06, 5.45, 0.09], [0.8, 0.42, 6.45], [2.01, 10.25, 3.16], [0.98, 6.7, 9.68], [8.41, 2.63, 9.43], [6.06, 2.55, 1.78], [9.98, 4.95, 8.42], [6.22, 3.07, 8.05], [6.39, 1.14, 9.62], [4.69, 2.94, 10.33], [6.08, 0.19, 1.44], [2.3, 2.37, 6.96], [0.58, 5.67, 4.59], [1.78, 8.91, 5.24], [2.01, 0.04, 0.71], [7.32, 9.17, 8.12], [10.22, 7.7, 5.67], [6.87, 4.25, 3.32], [4.05, 9.4, 4.63], [6.94, 8.27, 1.64], [8.53, 3.43, 7.07], [4.98, 6.93, 2.8], [0.31, 9.1, 9.92], [4.93, 9.9, 8.15]], "Ta": [[2.97, 8.61, 9.59], [2.59, 4.27, 0.72], [0.12, 2.34, 8.18], [8.16, 9.88, 10.35], [1.18, 2.1, 4.59], [6.54, 4.86, 6.05], [9.43, 7.62, 1.09], [9.3, 7.52, 8.31], [9.05, 3.79, 4.51], [3.79, 1.4, 2.03], [1.39, 6.16, 7.03]]}}, "density": {"method": "The volume that VASP's r²SCAN gave after the learned potential's quench.", "known_error": "Against 31 measured amorphous metals it was 3% high on average, and its root-mean-square error in a change was 9%.", "g_per_cm3": 10.4}}